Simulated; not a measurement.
{"formula": "Mn15CrO32", "space_group": "C2/m", "property": "orbital make-up of the electronic states", "method": {"name": "r²SCAN+U (U = 1.7 eV on Mn and 1 eV on Cr), with Löwdin's projections of the states", "program": "our DFT code", "known_error": "In our tests on eleven compounds of Cr to Ni, VASP's U, which acts on other orbitals than our DFT code's, gave the d states 1 to 9 points more of the valence edge, in one made the lowest empty state another band's, and moved the d states' centre up by up to 0.4 eV and the anion's p down by up to 0.6 in the five where those were compared, while another choice of orbitals often changes a share by 10 to 60% of itself."}, "notes": ["Our DFT code projects the states on free atoms' orbitals, made orthogonal by Löwdin's method, and our own script averages over energy, so counts and shares are approximate.", "A shell's centre is the mean energy of the middle 80% of its filled states, over all its element's atoms, and its marks are the means around their 10% and 90% points. Its count includes its share of the bonds, so a formally empty shell has one too.", "What a shell has below the lowest energy that is counted, as in the 2s bands of N, O and F, is left out, so its count can be short.", "Energies are from the valence-band top, and states are counted down to −12 eV. A shell may have gaps between its marks, so its centre is a mean and needn't be a level. Weight in a distant band can pull a mark far out, and the centre too.", "The U lowers the filled states of the shell that it acts on and raises the empty ones, so these figures depend on its size.", "The shares of the highest filled and the lowest empty state are means over any states that are degenerate with them. Those within 0.3 eV can differ, since a flatter band nearby can outweigh that state.", "The rest of the states lies in shells that aren't named, such as most elements' outer s, or in no orbital, as between the atoms. Most metals' empty p shells aren't projected on, so their neighbours' counts and shares take in part of that weight.", "The remaining notes are on the crystal's structure and ground state.", "In our tests on oxides, the gap in r²SCAN with a U missed measured ones by 0.5 eV on average, and was about as often too wide as too narrow.", "r²SCAN+U can choose the wrong magnetic order, or give one to a crystal that really has none."], "caution": "The crystal's structure or ground state is in some doubt; see the notes after the results.", "values": {"filled_shells": {"Mn 3d": {"electrons_per_atom": 4.8, "centre_eV": -3.96, "lower_mark_eV": -6.0, "upper_mark_eV": -1.5}, "Cr 3d": {"electrons_per_atom": 3.9, "centre_eV": -2.76, "lower_mark_eV": -5.4, "upper_mark_eV": -0.1}, "O 2p": {"electrons_per_atom": 4.8, "centre_eV": -2.94, "lower_mark_eV": -5.3, "upper_mark_eV": -0.8}}, "shares_within_0.3_eV_of_the_valence_band_top_percent": {"O 2p": 54, "Cr 3d": 36, "Mn 3d": 7, "the rest": 3}, "shares_within_0.3_eV_of_the_conduction_band_bottom_percent": {"Cr 3d": 55, "O 2p": 33, "Mn 3d": 8, "the rest": 4}, "shares_of_the_highest_filled_state_percent": {"O 2p": 56, "Cr 3d": 34, "Mn 3d": 7, "the rest": 3}, "shares_of_the_lowest_empty_state_percent": {"Cr 3d": 56, "O 2p": 30, "Mn 3d": 9, "the rest": 5}, "other_spins_edge_below_the_valence_band_top_eV": 0.57, "other_spins_edge_above_the_conduction_band_bottom_eV": 1.08, "top_and_bottom_have_opposite_spins": false}, "structure": {"cell": {"a": 11.427, "b": 11.419, "c": 9.89, "beta": 125.24}, "sites": [["Mn", "2a", 0, 0, 0], ["Mn", "4f", 0.25, 0.25, 0.5], ["Mn", "4h", 0, 0.2505, 0.5], ["Mn", "4i", 0.2494, 0, 1], ["Mn", "8j", 0.2498, 0.1249, 0.25], ["Mn", "8j", 0.2493, 0.1253, 0.7494], ["Cr", "2b", 0, 0.5, 0], ["O", "4i", 0.132, 0, 0.2355], ["O", "4i", 0.1463, 0, 0.7643], ["O", "4i", 0.3528, 0, 0.2353], ["O", "4i", 0.3658, 0, 0.7636], ["O", "8j", 0.1317, 0.1399, 0.5139], ["O", "8j", 0.1319, 0.1107, 0.0146], ["O", "8j", 0.132, 0.2506, 0.7353], ["O", "8j", 0.1325, 0.3608, 0.5145], ["O", "8j", 0.134, 0.3898, 0.0158], ["O", "8j", 0.1471, 0.2501, 0.2647]], "relaxed_in": "r²SCAN+U (U = 1.7 eV on Mn and 1 eV on Cr)", "starting_structure": "a calculated one from the Materials Project"}, "ground_state": {"method": "r²SCAN+U", "program": "our DFT code", "energy_above_hull_meV_per_atom": 80, "magnetic_order": "ferromagnetic"}, "notes_on_the_results": {"notes": ["The remaining notes are on the crystal's structure and ground state.", "The gap depends on the magnetic order: on the k-points of the final runs in r²SCAN+U, an order with opposed spins at +2.2 meV per Mn or Cr atom has a gap about 0.3 eV wider than the given order's.", "The electrons with a U may settle in several states, and this is the lowest that a search found in this cell."]}, "run_times": {"this_property": ["Our DFT code, r²SCAN+U single point with density of states (48 atoms, 4×4×4 k-mesh, 448-point k-mesh for the density of states, spin-polarised): 17 min on 16 vCPUs (Intel Xeon)."]}}